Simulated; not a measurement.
{"property": "XPS core-level shifts at a defect", "host": "α-quartz SiO₂", "formula": "SiO2", "space_group": "P3_221", "defect": "C on a site of O next to C on a site of O", "symbol": "C_O–C_O(0)", "charge": 0, "series": ["Core-level shifts of C in α-quartz SiO₂", "Core-level shifts of the host's atoms around a guest on a site of O next to C on a site of O in α-quartz SiO₂"], "method": "Every value is calculated by DFT, and not measured, in the plane-wave PAW program VASP 6.6.1. The cell has 144 sites, on a lattice from r²SCAN in our DFT code, with one mean-value k-point, a cutoff of 410 eV and the PAW files C, O and Si_GW. The start is the lowest state of this charge in an earlier search of many sites, shapes and spins, in r²SCAN and HSE06. Its relaxation is in the meta-GGA r²SCAN, as a closed shell. That state's bonds, charges and core levels are used to choose at most three atoms, within 5.5 Å of the defect. On that structure, r²SCAN, the screened hybrid HSE06 and the GGA PBEsol give each one's binding energy as the difference of two total energies (ΔSCF), without and with a whole core hole. Its electron leaves the cell, the valence electrons relax, and the atoms and the other core electrons are held. The hole has no spin, and there is no spin–orbit coupling. Such an energy holds a constant of the PAW file, so only its shift is given, from a reference in the same supercell. Our own code aligns each cell with the perfect one by its far atoms' core levels, and takes out the potential of a charged defect's images, as Kumagai and Oba's point charges (Phys. Rev. B 89, 195205) in the crystal's calculated static permittivity. Bader charges are from critic2, with the smooth valence density summed in the whole density's basins, so they can differ from all-electron ones. The warm-ups start from neutral atoms' density, which in a charged cell draws a harmless warning from VASP's mixer (BRMIX).", "definitions": "A positive shift is to a higher binding energy. It's that between two peaks of one sample, with one Fermi level, in the limit of few defects. A defect that moves the Fermi level also moves all the peaks together, which isn't counted. A charged defect's own potential is counted, with no screening by free carriers or by a nearby defect of the other sign. The initial-state part is from the Kohn–Sham core level in the ground state, and the screening part is the rest, which is negative where the electrons screen the hole better than at the reference. The final state is the one that an SCF with a closed shell reached, and there are no satellites, widths or intensities. Few atoms lie beside a dilute defect, so a shift doesn't show that its peak could be seen. A small v is a vacancy.", "lab_check": "This method missed its lab check, whose mark was a mean miss of 25%. On 36 shifts of a host's atom with one or two known bonds changed, r²SCAN's mean miss was 0.63 eV, or 56% of the measured shifts' mean size (59% in HSE06 and 52% in PBEsol). Of the 34 that were measured at 0.3 eV or more, it gave 33 the right sign and 1 almost no shift, but it gave the smaller shift of Si–H in silicon the wrong sign. All are lines of O, C, Si, Ge or As, so no metal's line was checked, and none was measured at a lone defect in a bulk crystal. They are of the same bond at a surface, at an interface or in a film, where its strain, screening and charge differ. Our shift was too large in 13 of the 14 where our defect was charged (mostly O–H), and too small in 15 of the 22 where it was neutral. On 6 shifts between two forms of a guest, mostly in heavily doped or implanted samples, r²SCAN's mean miss was 2.55 eV (89%), with every sign right. Most of that miss is from two shifts in SiO₂ between forms of opposite charge, which it made about 2.5 times too large.", "known_error": "In our tests in r²SCAN, a cell about twice as large moved 35 shifts at 16 charged defects by a mean 0.02 eV (1.5% of their mean size) and at most 0.08, and 12 shifts at 6 neutral ones by a mean 0.04 eV (6%) and at most 0.15, at a deep defect in silicon. A cutoff of 600 eV with harder PAW files for the light elements moved 20 shifts by a mean 0.01 eV (0.7%). Like atoms' core levels in the perfect cells differ by up to 0.04 eV, and mostly by under 0.01, so a shift of under 0.1 eV means little. Searching 61 defects again, with three times the random moves, found a lower state at 7 of their 183 stable charges (4%).", "notes": ["In our tests on a few gas molecules, the frozen core of this PAW file for Si made Si 2p shifts about 10% larger than all-electron ΔSCF's in PySCF with bonds to F or Cl, and about 20% with bonds to O."], "lines": [{"line": "C 1s", "atom": "C1", "which": "the defect's own C", "neighbours_in_r²SCAN": "1 C at 1.39 Å and 2 Si at 1.87 to 1.89 Å", "Bader_charge_in_r²SCAN_e": -1.3, "against": "the line of C_Si(0) in the same crystal", "shift_eV": {"r²SCAN": -7.89, "HSE06": -7.94, "PBEsol": -7.46}, "agreement_between_methods": "The three methods agree on the sign. They span 0.48 eV, or 6% of their mean size.", "parts_in_r²SCAN_eV": {"initial_state": -6.58, "screening": -1.31}, "alignment_and_images_included_in_r²SCAN_eV": 0.08, "reference_sites_in_r²SCAN": [{"neighbours": "4 O at 1.39 to 1.40 Å", "Bader_charge_e": 2.32}]}, {"line": "C 1s", "atom": "C2", "which": "the defect's own C", "neighbours_in_r²SCAN": "1 C at 1.39 Å and 2 Si at 1.86 to 1.89 Å", "Bader_charge_in_r²SCAN_e": -1.42, "against": "the line of C_Si(0) in the same crystal", "shift_eV": {"r²SCAN": -7.95, "HSE06": -7.99, "PBEsol": -7.51}, "agreement_between_methods": "The three methods agree on the sign. They span 0.48 eV, or 6% of their mean size.", "parts_in_r²SCAN_eV": {"initial_state": -6.64, "screening": -1.31}, "alignment_and_images_included_in_r²SCAN_eV": 0.08, "reference_sites_in_r²SCAN": [{"neighbours": "4 O at 1.39 to 1.40 Å", "Bader_charge_e": 2.32}]}, {"line": "Si 2p", "atom": "Si5", "which": "the Si whose bonds the defect changes most, or one of several such, which is on or near a site of its own, 1.9 Å from the nearest part of the defect", "neighbours_in_r²SCAN": "3 O at 1.60 to 1.63 Å and 1 C at 1.86 Å", "Bader_charge_in_r²SCAN_e": 3.11, "against": "the line of Si in the perfect crystal", "shift_eV": {"r²SCAN": -0.87, "HSE06": -0.84, "PBEsol": -0.8}, "agreement_between_methods": "The three methods agree on the sign. They span 0.07 eV, or 8% of their mean size.", "parts_in_r²SCAN_eV": {"initial_state": -0.46, "screening": -0.41}, "alignment_and_images_included_in_r²SCAN_eV": 0.03, "reference_sites_in_r²SCAN": [{"neighbours": "4 O at 1.61 to 1.62 Å", "Bader_charge_e": 3.23}]}], "structure_in_r²SCAN": {"shape": "One C lies between the sites, with 1 C at 1.39 Å and 2 Si at 1.87 to 1.89 Å. One C lies 0.69 Å from a 2-fold site of O, with 1 C at 1.39 Å and 2 Si at 1.86 to 1.89 Å. A 2-fold site of O is empty, 1.36 Å from the C and 2.72 Å from the C. Those two atoms are 1.39 Å apart.", "largest_force_eV_per_Å": 0.03, "triplet_above_the_closed_shell_at_this_structure_and_k_point_eV": 2.64, "nearest_and_most_shifted_atoms": {"columns": "atom, x, y and z (Å from the defect's middle), Bader charge (e), and initial-state shift (eV; C 1s, O 1s and Si 2p) from its own site in the perfect crystal, or for one of the defect's own atoms from its reference", "rows": ["C1 -0.013 -0.047 -0.109 -1.30 -6.58", "C2 -1.156 -0.481 0.547 -1.42 -6.64", "Si3 -0.149 1.093 -1.592 +3.11 -0.24", "Si4 1.478 -1.084 0.413 +3.09 -0.28", "Si5 -0.631 -1.309 2.130 +3.11 -0.46", "Si6 -2.989 -0.631 0.100 +3.11 -0.05", "O7 1.186 1.662 -2.360 -1.61 +0.17", "O8 2.938 -0.535 0.888 -1.62 +0.05", "O9 1.725 -2.040 -0.874 -1.61 +0.04", "O10 0.863 -1.838 1.735 -1.61 -0.16", "O11 -1.009 0.249 -2.667 -1.61 -0.03", "O12 -3.054 -1.896 -0.923 -1.61 +0.01", "O13 -0.966 2.401 -1.085 -1.62 +0.04", "O14 -0.605 -0.159 3.281 -1.62 +0.08", "O15 -1.534 -2.530 2.645 -1.62 +0.07", "O16 -3.624 0.676 -0.604 -1.62 +0.01", "O17 -3.975 -1.028 1.354 -1.61 +0.14", "Si18 1.646 2.997 -3.184 +3.23 +0.18", "Si19 -5.499 -1.026 1.935 +3.23 +0.17"]}, "references": {"C_Si(0)": "One C lies on a 4-fold site of Si, with 4 O at 1.39 to 1.40 Å."}, "primitive_cell_Å": ["4.9192 0.0000 0.0000", "-2.4596 4.2602 0.0000", "0.0000 0.0000 5.4160"], "supercell_matrix": [[-2, 1, 0], [-2, -3, 0], [2, 1, 2]], "nearest_image_Å": 13}, "run_times": ["r²SCAN relaxation in VASP, with core levels and a triplet's single point, 2 runs (144 atoms): 675 to 794 s each on 16 vCPUs (AMD EPYC).", "r²SCAN relaxation of the perfect cell in VASP, with core levels and Bader charges (144 atoms): 271 s on 16 vCPUs (Intel Xeon).", "r²SCAN single point in VASP, and its Bader charges in critic2, 3 runs (144 atoms): 191 to 236 s each on 16 vCPUs (AMD EPYC).", "r²SCAN single points without a core hole and with each, in VASP, from a semilocal warm-up, 4 runs (144 atoms): 248 to 693 s each on 16 vCPUs (AMD EPYC, Intel Xeon).", "HSE06 single point without a core hole, in VASP, from a semilocal warm-up, 3 runs (144 atoms): 511 to 608 s each on 16 vCPUs (AMD EPYC).", "HSE06 single point with a core hole, in VASP, from a semilocal warm-up, 6 runs (144 atoms): 548 to 1,044 s each on 16 vCPUs (AMD EPYC, Intel Xeon).", "PBEsol single points without a core hole and with each, in VASP, from a semilocal warm-up, 4 runs (144 atoms): 152 to 358 s each on 16 vCPUs (AMD EPYC).", "PBEsol single point without a core hole, in VASP, from a semilocal warm-up (144 atoms): 74 s on 16 vCPUs (Intel Xeon)."]}